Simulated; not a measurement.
{"formula": "CaCeBr6", "space_group": "C2/m", "property": "spin–orbit splittings at the band edges", "method": {"name": "r²SCAN with spin–orbit coupling", "program": "dft", "known_error": "In our tests on 11 semiconductors with no atom heavier than tellurium, r²SCAN's split-off energies were typically 5% under the measured ones (in Carrier and Wei, arXiv:cond-mat/0403409), while its gaps are usually too narrow, and its spin splittings have had only one test against measurement (Sakano et al., arXiv:1205.3005)."}, "notes": ["The bands, and so the gap, were made self-consistent with spin–orbit coupling, with no atom moved.", "The crystal has an inversion, which with time reversal keeps every level twofold, so no band's spins are split.", "Coordinates of k are in the reciprocal axes of the conventional cell.", "The remaining notes are on the crystal's structure and ground state.", "r²SCAN leaves the 4f electron of trivalent Ce at the Fermi level, which can make an insulator a metal. A partly filled 4f shell has several states in r²SCAN, and a calculation can end in one that is up to 0.1 eV per atom above the lowest.", "The gap of a halide in r²SCAN+rVV10 is typically 25 to 35% too narrow, by our tests."], "caution": "The crystal's structure or ground state is in some doubt; see the notes after the results.", "values": {"r²SCAN_gap_without_the_coupling_eV": 1.24, "r²SCAN_gap_with_the_coupling_eV": 1.14, "valence_top_at": "near k = (0.37, 1, −0.38)", "conduction_bottom_at": "zone-boundary point k = (0, 0, 0.5)", "valence_spin_splitting_meV": 0, "valence_spin_splitting_coefficient_α_eV_Å": 0, "conduction_spin_splitting_meV": 0, "conduction_spin_splitting_coefficient_α_eV_Å": 0}, "structure": {"cell": {"a": 7.032, "b": 11.627, "c": 7.006, "beta": 107.16}, "sites": [["Ca", "2a", 0, 0, 0], ["Ce", "2d", 0, 0.5, 0.5], ["Br", "4i", 0.2488, 0, 0.7386], ["Br", "8j", 0.2384, 0.3345, 0.7473]], "relaxed_in": "r²SCAN+rVV10", "starting_structure": "a calculated one from the Alexandria database"}, "ground_state": {"method": "r²SCAN+rVV10", "program": "dft", "energy_above_hull_meV_per_atom": 32, "magnetic_order": "none"}, "notes_on_the_results": {"notes": ["Without the coupling, neither edge is a threefold level that lies clear of the other bands, so no split-off energy is given.", "The remaining notes are on the crystal's structure and ground state.", "Its Ce comes out tetravalent, with no moment, which is doubtful in a compound without N, O, F or Cl: in our tests Ce was trivalent in all 30 such compounds that had a gap and a measured structure, though most of their formulas ask for that. So the real crystal, if it exists, may have moments on Ce, and then a narrower gap or none, whatever the method's usual error."]}, "run_times": {"this_property": ["r²SCAN single point, 2 runs (8 atoms): 8 s (32 k-points) and 15 s (160 k-points) on 4 vCPUs (Intel Xeon).", "r²SCAN single point with band energies, 3 runs (8 atoms, 32 k-points): from 22 s (bands at 33 k-points) to 29 s (bands at 80 k-points) on 4 vCPUs (Intel Xeon), summing to 73 s.", "r²SCAN+SOC single point with band energies (8 atoms, 32 k-points, with a search for the band edges over many further k-points): 15 s on 16 vCPUs (Intel Xeon).", "Together these used 10 vCPU-minutes."]}}